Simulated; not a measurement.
{"formula": "LaPt2Ga2", "space_group": "P4/nmm", "property": "plasma frequency and Fermi velocity", "method": {"name": "r²SCAN", "program": "The DFT code and BoltzTraP2 26.3.1", "known_error": "In our tests on 28 metals, its plasma frequencies missed the measured ones by 13% in the median and were mostly too high, most of all in the magnets Fe and FeSn, at 1.7 and 2.6 times the measured."}, "notes": ["BoltzTraP2 interpolated the bands from 660 irreducible k-points. The sums over the Fermi surface are at 300 K, without spin–orbit coupling. The plasma frequency is Drude's, unscreened. All electrons are taken to have one mean free path λ, which isn't calculated. Correlations that make electrons heavier are left out."], "structure": {"origin_choice": 2, "cell": {"a": 4.373, "c": 10.218}, "sites": [["La", "2c", 0.25, 0.25, 0.253], ["Pt", "2a", 0.75, 0.25, 0], ["Pt", "2c", 0.25, 0.25, 0.63], ["Ga", "2b", 0.75, 0.25, 0.5], ["Ga", "2c", 0.25, 0.25, 0.8735]], "relaxed_in": "r²SCAN", "starting_structure": "a calculated one from the Alexandria database"}, "values": {"plasma_frequency_eV": 4.45, "rms_fermi_velocity_1e5_m_per_s": 4.7, "resistivity_times_mean_free_path_1e-16_ohm_m2": 12.5, "lowest_plasma_frequency_eV": 2.52, "highest_plasma_frequency_eV": 5.15, "resistivity_times_mean_free_path_along_best_axis_1e-16_ohm_m2": 9.41, "resistivity_times_mean_free_path_along_worst_axis_1e-16_ohm_m2": 36.1}, "ground_state": {"method": "r²SCAN", "program": "dft", "energy_above_hull_meV_per_atom": 0, "magnetic_order": "none"}, "notes_on_the_results": {"notes": ["The plasma frequency is 5.15 eV in the ab plane and 2.52 along c, with a root mean square of 4.45. On their own k-mesh, these sums have 0.67 states per eV and atom at the Fermi level.", "The resistivity times λ is 9.41 × 10⁻¹⁶ Ω m² in the ab plane and 36.1 along c, with a harmonic mean of 12.5."]}, "run_times": {"this_property": ["r²SCAN single point with band energies (10 atoms, 256 k-points, bands at 50 k-points): 21 s on 4 vCPUs (AMD EPYC).", "r²SCAN single point with band energies, 6 runs (10 atoms, 256 k-points): from 10 s (bands at 115 k-points) to 23 s (bands at 660 k-points) on 16 vCPUs (AMD EPYC), summing to 1.8 min.", "BoltzTraP2, band interpolation and Boltzmann transport, 4 runs (10 atoms, 9 bands): from 4 s (50 irreducible k-points) to 8 s (660 irreducible k-points) on 4 vCPUs (Intel Xeon), summing to 23 s.", "Together these used 31 vCPU-minutes."]}}